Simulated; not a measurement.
{"fragment": "SiH2I", "formula": "SiH2I", "covered_by": "F*, 25 in the cell, or 16.3 a nm²", "face": "NbSi₂(10-12)", "about": "Part of a network of reactions for the thermal atomic layer deposition of NbSi2 on itself. The slab was cut from the crystal at rev-vdW-DF2's lattice (a = 4.810, c = 6.607 Å), and is 7.6 Å thick, with its lowest 52% of atoms held and Si outermost. In rev-vdW-DF2 it had the lowest surface energy, by only 1 to 3%, of 24 endings of 6 low-index faces that aren't polar, each in its smallest cell, at chemical potentials midway between those of the film's equilibria with its two neighbouring solids. In rev-vdW-DF2's tests of this slab with Cl, CO and an adatom, a finer k-mesh than the energies' moved an energy of adsorption by up to 0.006 eV (0.5%), a wider cell (where the site was the same) by 0.01 eV (1.0%), and more held layers by 0.03 eV (2.5%), where the percentages are of those energies' mean size.", "method": "Plane-wave PAW DFT in our DFT code. rev-vdW-DF2 made the structures and vibrations, from starts that learned potentials proposed, and r²SCAN+rVV10, optB88-vdW and RPBE are single points on those structures. optB88-vdW is close kin to rev-vdW-DF2, so their agreement shows little. RPBE has no dispersion, so it binds large fragments too weakly, to the slab and to each other. A star marks what is adsorbed. Energies are electronic, with no zero-point energy unless they say so. PET-MAD ran with D3 dispersion. The slab is Nb27Si60, with its lowest 45 atoms held, in a cell of 1.53 nm² by 25 Å, with a dipole correction. Its k-mesh is 2×2 shifted for structures and 3×3 shifted for energies, which are extrapolated from a Gaussian smearing of 0.2 eV. Each energy had a search for lower electronic states. rev-vdW-DF2's also tested for a magnet, and the other methods have spin only where it found one. In a bond or a structure the slab's atoms are marked (s) and the layer's (l), and z is from the slab's highest atom under the layer alone. Atoms count as bonded within 1.22 times the sum of their covalent radii plus 0.1 Å, and hollows of different stacking aren't told apart. Wavenumbers are with the slab held still, so by the reduced mass the stretch of a bond to one of its atoms is too low, by up to about half where that atom is much the lighter. The layer is held still too, so the stretch of a heavy atom's bond to one of its light atoms can be several times too low. The layer's copies are spectators, and whatever the equation names is added to them. Every structure has that same count, which stay whole on the slab but are arranged anew, and its energy is taken against the layer alone, as its own search arranged it, which needn't be the lowest way. What is added can squeeze the spectators into the rest of a small cell, which can cost more than on a wide face at this coverage. Only a metal atom that is added, bare or in a complex, may bond to spectators, and not if one of its ligands is their like. Any other bond to one counts as another species, and so as another step. Whether such a layer would form, or last at a process's temperature, isn't tested here.", "the_layer_alone_in_rev-vdW-DF2": {"copies_by_their_bonds": {"F to 1 Si": 13, "F to 1 Nb and 1 Si": 10, "F to 2 Nb and 1 Si": 2}, "copies_under_a_slab_atom": 3, "it_rebuilds_the_face": "It moves atoms of the slab by up to about 1.6 Å."}, "known_errors": ["Against 9 binding energies of H, O and small molecules on Ru, Rh and Ir, derived from measurements, the mean absolute error was 0.33 eV (29% of the mean size) in rev-vdW-DF2, 0.49 (43%) in r²SCAN+rVV10, 0.33 (29%) in optB88-vdW and 0.29 (25%) in RPBE. In rev-vdW-DF2, all of them were too strong. RPBE's error is mostly that of NH₃ and two alkanes, which it binds too weakly or not at all. In rev-vdW-DF2, 7 differences between them of over 0.2 eV (0.61 on average) were 25% off, and 100% had the right sign. So rev-vdW-DF2 missed our pass mark (0.2 eV and 25%, with differences under 50% off and 85% right in sign). Trends between faces are barely tested. No measured case had a halogen, a precursor or a large ligand, or was on Mo or a compound.", "That check is of clean faces. Among spectators only two values were checked, water's binding among O on Ru and CO's barrier to burning among O on Rh (with 0.44 of a layer, against the measured 0.5), and the mean absolute error was 0.18 eV (20% of the mean size) in rev-vdW-DF2, 0.33 (37%) in r²SCAN+rVV10, 0.18 (21%) in optB88-vdW and 0.27 (30%) in RPBE. These are too few for a pass.", "A lower arrangement may exist. A fragment that is no step's reactant has seldom had such a start.", "Of 161 random states and tops on covered faces, a search twice as long from another seed found one lower by over 0.1 eV for 29 (18%), by 1.12 eV at most, and only a higher one for 25. It found one for 1 of the 2 that had none.", "In 14 random cases with no spin in the narrower cells, VASP's r²SCAN+rVV10 gave the saddles' heights over their two ends within 0.008 eV of this program's on average (1.0% of their mean size), and 0.04 eV at worst."], "search": "The learned potential PET-MAD relaxed 118 starts, and then 96 changes to the lowest. One more had DFT's state on the clean face, held while the spectators settled. Some were set aside, as one of the slab's atoms left its site (44 starts); a spectator rose out of contact with the slab (18 starts); it broke up (11 starts); it bonded to a spectator (4 starts). Another learned potential relaxed the lowest again. DFT relaxed 6 of the proposed structures.", "reaction": "SiH4(g) + HI(g) → SiH2I* + 1.5 H2(g)", "its_energy_eV": {"covered": {"r²SCAN+rVV10": -0.37, "optB88-vdW": -0.56, "RPBE": 0.64, "signs": "differ, but only by RPBE's"}, "clean": {"rev-vdW-DF2": -2.04, "r²SCAN+rVV10": -2.06, "optB88-vdW": -1.86, "RPBE": -1.18}}, "rise_from_the_clean_face_eV": {"r²SCAN+rVV10": 1.69, "optB88-vdW": 1.31, "RPBE": 1.82, "signs": "agree"}, "in_rev-vdW-DF2": {"bonded": "Si to 1 Si", "bonded_on_the_clean_face": "Si to 2 Nb and 2 Si; H to 1 Nb; I to 1 Nb and 1 Si", "bonds_to_the_slab_Å": {"Si1–Si(s)": [2.38]}, "own_bonds_Å": {"Si1–H2": 1.49, "Si1–H3": 1.49, "Si1–I4": 2.44}, "bader_charge_e": 0.17, "bader_charges_e": {"Si1": 1.86, "H2": -0.6, "H3": -0.62, "I4": -0.46}, "work_function_eV": {"the_layer_alone": 6.32, "with_it": 6.06}, "wavenumbers_cm-1": "14 32 65 115 271 377 447 629 720 880 2132 2158", "to_the_nearest_spectators_Å": ["H2–F(l) 2.98", "Si1–F(l) 3.18", "Si1–F(l) 3.21"], "structure_Å": "Si1 0.00 0.00 1.45; H2 -1.32 -0.66 1.66; H3 -0.18 1.48 1.41; I4 1.54 -0.60 3.24; Si(s) 0.78 -0.73 -0.69; F(l) -4.11 -1.17 0.76; F(l) 0.15 -2.33 -0.72; F(l) 2.34 -1.31 -0.33"}, "doubts": ["Some of these results are doubtful; see the notes after them."], "notes_on_the_results": {"doubts": ["SiH2I*, with the layer, moves an atom of the slab by about 1.59 Å, so it doesn't simply lie on the face as that was cut.", "In rev-vdW-DF2 2 of 6 starts of SiH2I* didn't stay as they were. The lowest of those moved an atom of the surface by 2.3 Å, 0.42 eV below the given state, which may be short-lived.", "SiH2I* on the clean face is 0.26 eV higher in rev-vdW-DF2 in the lowest pose found with no bond past the usual limit."]}, "run_times": ["a search for a fragment's layers with the learned potential PET-MAD (123 atoms): 4,929 s on 16 vCPUs (AMD EPYC).", "anneals by molecular dynamics, and relaxations with a learned potential, and not DFT (112 atoms): 161 s on one shared H100.", "relaxations with a learned potential, and not DFT, 2 runs (112 to 116 atoms): 1 to 2 s each on one shared H100.", "rev-vdW-DF2 relaxation of a slab in our DFT code, 11 runs (112 to 116 atoms): 68 to 704 s each on 16 vCPUs (AMD EPYC, Intel Xeon).", "rev-vdW-DF2 single point on a slab in our DFT code, with a search for lower electronic states, 4 runs (112 to 116 atoms): 32 to 588 s each on 16 vCPUs (AMD EPYC, Intel Xeon).", "a search for a fragment's poses with the learned potential PET-MAD (91 atoms): 212 s on 16 vCPUs (AMD EPYC).", "a search for a fragment's poses among spectators with the learned potential PET-MAD (116 atoms): 1,453 s on 16 vCPUs (AMD EPYC).", "a search for spectators' places around a held fragment with the learned potential PET-MAD (116 atoms): 550 s on 16 vCPUs (AMD EPYC).", "r²SCAN+rVV10 single point on a slab in our DFT code, with a search for lower electronic states, 2 runs (112 to 116 atoms): 146 to 155 s each on 16 vCPUs (AMD EPYC).", "optB88-vdW single point on a slab in our DFT code, with a search for lower electronic states, 2 runs (112 to 116 atoms): 56 to 81 s each on 16 vCPUs (AMD EPYC, Intel Xeon).", "RPBE single point on a slab in our DFT code, with a search for lower electronic states, 2 runs (112 to 116 atoms): 37 to 77 s each on 16 vCPUs (AMD EPYC, Intel Xeon).", "rev-vdW-DF2 force constants of an adsorbate by finite differences in our DFT code (116 atoms): 407 s on 16 vCPUs (AMD EPYC)."]}